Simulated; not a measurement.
{"formula": "BiInS3", "space_group": "P2_1/m", "property": "point defect", "of": {"defect": "Sn on In's site"}, "method": {"name": "r²SCAN+rVV10 supercell at one k-point, searched from several starting structures in PBEsol, corrected for its size, and set against HSE06's band edges", "program": "VASP 6.6.1, with our DFT code for the band edges and the permittivity, and pydefect 0.10.1 for the correction", "known_error": "Twenty donors' levels were 0.15 eV from measured ones on average, but the seven deeper than 0.1 eV were 0.4 off and the worst 1.4; formation energies were 0.5 eV off for Schottky and Frenkel pairs, nearly all in halides, and a like calculation of neutral oxygen vacancies was 0.8 eV off."}, "notes": ["Charges from +1 to −1 were calculated, in a supercell of 50 atoms whose images lie 10.2 Å apart. There, at one mean-value k-point, away from Γ, VASP relaxed eleven defect structures with PBEsol, and then, with r²SCAN+rVV10, the best at each charge that the defect held. A relaxation stops, often at its first step in the second functional, once it is predicted to gain under 4 meV more in the first or 8 meV in the second, and that gain is counted. One that runs out of steps may have up to 50 meV left. The size correction (after Kumagai and Oba) uses a static permittivity of 14 to 48 by axis.", "Only the nearest neighbours are listed, so longer bonds may be left out.", "The remaining notes are on the crystal's structure and ground state.", "Without spin–orbit coupling, the gap in r²SCAN+rVV10 of a compound of Pb, Bi or Po can be far wider than the real one, as it is in PbTe and Bi₂Te₃.", "With spin–orbit coupling a gap in r²SCAN+rVV10 is usually too narrow, so it needn't be nearer the real one than the gap without."], "caution": "Some of these results are doubtful; see the notes after them.", "values": {"host_band_gap_eV": 1.97, "stable_charges": [1, -1], "further_charges_may_be_stable": true, "transition_levels": [{"charges": "+1/-1", "above_valence_band_eV": 1.46, "below_conduction_band_eV": 0.51}], "formation_energy_with_fermi_level_at_valence_band_top_eV": {"+1": -1.05, "-1": 1.87}, "formation_energy_with_fermi_level_in_mid_gap_eV": -0.07, "growth_for_these_energies": {"favours_the_defect": "most", "chemical_potentials_from_elements_at_0_K_eV": {"Sn": -0.52, "In": -1.16}, "in_equilibrium_with": ["the phases into which the crystal would decompose, in its place", "solid Bi₂S₃ from the Materials Project", "solid Bi₃In₅S₁₂ from the Materials Project", "solid Sn₂S₃ from the Materials Project"]}}, "structure": {"cell": {"a": 6.535, "b": 3.887, "c": 9.791, "beta": 92.66}, "sites": [["Bi", "2e", 0.1092, 0.25, 0.3512], ["In", "2e", 0.7436, 0.25, 0.9946], ["S", "2e", 0.0713, 0.25, 0.851], ["S", "2e", 0.4269, 0.25, 0.1474], ["S", "2e", 0.748, 0.25, 0.4799]], "relaxed_in": "r²SCAN+rVV10", "starting_structure": "a calculated one from the Materials Project"}, "ground_state": {"method": "r²SCAN+rVV10", "program": "our DFT code", "energy_above_hull_meV_per_atom": 29, "magnetic_order": "none"}, "notes_on_the_results": {"notes": ["Aligned by the mean electrostatic potential, HSE06's valence-band top lies 0.27 eV below r²SCAN+rVV10's, and its conduction-band bottom 0.12 eV above r²SCAN+rVV10's, whose gap is 1.58 eV with the supercell's settings. These values leave out spin–orbit coupling, which narrows the ground state's gap by 0.50 eV. Unless it is said below, a deep level stays put while those edges move, so its depth changes by that edge's shift.", "The level (+1/−1) takes more than one electron at once, but there the charge 0 lies 0.03 eV higher with its electron self-trapped (and its self-interaction taken out), so near that a negative U isn't shown.", "At a charge of +1, it has 6 S at 2.56 to 2.64 Å, where In had 6 S at 2.61 to 2.71 Å. At a charge of −1, it has 6 S at 2.74 to 2.89 Å, where In had 6 S at 2.61 to 2.71 Å.", "These energies put the crystal 23 meV per atom above its competing phases of other formulas, which is within the functional's error, so it is taken as level with them, which narrows the chemical potentials' range or fixes them.", "The following capture's numbers are only for information, and aren't settled, since one of its two states is never stable. At a charge of 0 the defect can capture a hole from the valence-band top, which frees 1.49 eV. The atoms then move, by 2.4 amu^½ Å in mass-weighted distance, and give 0.46 eV to phonons, so the emission peaks at 1.03 eV. Of that relaxation, 0.14 eV is the correction for the cell's size, mostly for the ions' polarisation beyond it. The motion and its forces are only those within the cell. By the forces that set off that motion, the phonons' mean energy is 28 meV, and so the Huang–Rhys factor is 16. That makes the band 0.27 eV wide at half its height in the cold, and 0.38 eV at 300 K. The two states' parabolas cross 0.59 eV up, which is the classical barrier to capture without light. Any error in HSE06's gap passes into these energies. This capture is at the level (+1/0), 1.49 eV above the valence-band top and 0.48 eV below the conduction-band bottom. That isn't among the levels above, since the state at a charge of 0 misses being stable by 0.03 eV where it comes nearest. In that state the electron traps itself. 30% of its orbital is on one Sn, with 34% in all on five S nearby. The Sn's 6 bonds to S, of 2.56 to 2.64 Å, lengthen by between 0.08 and 0.14 Å.", "With the Fermi level at the valence-band top, the formation energy is 0.44 eV at a charge of 0. By these runs that charge is never stable.", "With the Fermi level less than 1.05 eV above the valence-band top, or less than 0.09 eV below the conduction-band bottom, its energy is below zero, so it would form until it had pushed the Fermi level back.", "The remaining notes are on the crystal's structure and ground state.", "The crystal lies 29 meV per atom above another structure of this formula, one built by analogy with a form of InSbS₃, in space group Pnma."]}, "run_times": {"this_property": ["Our DFT code, r²SCAN single point, 2 runs (10 atoms): 7 s (36 k-points) and 39 s (150 k-points) on 4 vCPUs.", "Our DFT code, r²SCAN single point with band energies (10 atoms, 36 k-points, bands at 102 k-points): 7 s on 16 vCPUs (Intel Xeon).", "Our DFT code, r²SCAN single point with band energies, 4 runs (10 atoms): from 8 s (72 k-points, bands at 4 k-points) to 15 s (36 k-points, bands at 46 k-points) on 4 vCPUs (Intel Xeon), summing to 48 s.", "Our DFT code, HSE06 single point with band energies (10 atoms, 36 k-points, bands at 5 k-points): 73 s on 16 vCPUs (AMD EPYC).", "Our DFT code, r²SCAN DFPT Γ-point phonons, permittivity and Born charges with their ground state (10 atoms, 60 k-points, further k-points of its own for the field's response): 84 s on 4 vCPUs (AMD EPYC 9R45).", "pydefect, finite-size charge corrections, 17 runs: 2 to 3 s each on 4 vCPUs (AMD EPYC), summing to 38 s.", "Its runs, timed or not, include those on the perfect crystal, and any on an element, but not those behind its hull of competing phases."]}}